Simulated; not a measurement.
{"formula": "CoRuF6", "space_group": "R-3", "property": "magnetic ordering temperature, exchange couplings and magnons", "method": {"name": "r²SCAN+U (U = 2.3 eV on Co) fit to collinear orders' energies, with a classical Monte Carlo", "program": "The DFT code and UppASD 6.0.2", "known_error": "On oxides and fluorides with a U it was mostly too low, and came within a quarter of the measured ordering temperature for 7 of 9 in our first test but only 1 of 11 in a second, where it gave 0.1 to 2 times the measured one, and it was far too high for a ferromagnetic iodide."}, "notes": ["These values belong to the calculated collinear order, which may well not be the real one, and another order would have others.", "The couplings are from the energies of collinear orders, with the relaxed crystal held. 18 runs were made, in cells of up to 32 atoms. The k-meshes have 48 to 216 points. The order's distortion, which is averaged out of the structure, is left out of these runs too. It lowers the calculated order, so the model can understate that order's stability and its ordering temperature.", "The Curie–Weiss temperature is much rougher than an ordering temperature, and can have the wrong sign where couplings compete.", "With a U the couplings and magnons may still be too strong. Classical spins order too low, which can hide that in the temperature.", "The remaining notes are on the crystal's structure and ground state.", "r²SCAN+U can choose the wrong magnetic order, or give one to a crystal that really has none."], "caution": "Some of these results are doubtful; see the notes after them.", "values": {"neel_temperature_K": null}, "structure": {"cell": {"a": 5.019, "c": 13.707}, "sites": [["Co", "3a", 0, 0, 0], ["Ru", "3b", 0, 0, 0.5], ["F", "18f", 0.0125, 0.3645, 0.2487]], "relaxed_in": "r²SCAN+U (U = 2.3 eV on Co)", "starting_structure": "a calculated one, made by putting other elements into a structure from the Materials Project or the Crystallography Open Database and relaxing it with the learned potential PET-OMat"}, "ground_state": {"method": "r²SCAN+U", "program": "dft", "energy_above_hull_meV_per_atom": 0, "magnetic_order": "antiferromagnetic"}, "notes_on_the_results": {"notes": ["The fit is too poor for any of the figures below to be given as a value. Such a misfit comes from couplings of more than two spins, from orbitals that are filled differently in different orders, or from longer couplings than could be fitted.", "They are fitted to E = −Σ J e·e over pairs of unit vectors, so a positive J favours parallel spins. There are 7 couplings, out to 6.9 Å, which take in those of longer bonds. Of the couplings, 5 are too small to tell from none, and taken as none. The fit misses the energies by 1.3 meV per spin, where those energies span 15 meV per spin. The spins are Co 3.0 and Ru 2.0 μB, by the orders' net moments.", "The chief couplings in meV, each with the first atom's number of such neighbours and how their spins lie: Co–Ru −2.07 (6 at 3.69 Å, 67% opposed); Co–Co −1.67 (6 at 5.02 Å, 67% opposed).", "All of one atom's couplings add up to: Co +7.48, Ru +4.13 meV. In such a sum each counts as positive where it favours this order. In the model, parallel spins lie 12 meV per spin above this order, with the structure held.", "Cooled in UppASD, the model ends in a spiral or canted state, 0.90 meV per spin below this order. That gain is 23.8% of the cooled state's energy. In that state the Co–Ru pairs at 3.69 Å that are parallel in this order have a mean cosine of −0.78, and the Co–Co pairs at 5.02 Å that are opposed in this order have a mean cosine of +0.46. The gain is under twice what the fit misses its own energies by, so it doesn't show which state is really lower.", "In a classical Monte Carlo (UppASD) the cooled state orders at 15 K, against 32 K in mean field. That state isn't the collinear order that was calculated. The Curie–Weiss temperature is −71 K.", "With the same couplings, quantum spins that all had one S would have mean-field and Curie–Weiss temperatures (S + 1)/S times as large as these classical ones. But the model's moments differ in size, and if the real spins do too, no such factor holds.", "The remaining notes are on the crystal's structure and ground state.", "In its magnetic order, a distortion strains the crystal by up to 0.5% and shifts atoms by up to 0.03 Å, which is averaged out in the structure that is given.", "The crystal has moments on Ru, which has no U, and in our tests on such compounds the gap in r²SCAN+U was typically a third of HSE06's.", "The ground state leaves out spin–orbit coupling, which is strong on Ru, and can change or remove the moments, and with them the order and any gap."]}, "run_times": {"this_property": ["r²SCAN+U single point, 12 runs (spin-polarised): from 11 s (16 atoms, 90 k-points) to 36 s (32 atoms, 54 k-points) on 16 vCPUs (AMD EPYC), summing to 4.6 min.", "r²SCAN+U single point, 6 runs (spin-polarised): from 26 s (8 atoms, 6×6×6 k-mesh) to 73 s (16 atoms, 108 k-points) on 4 vCPUs (AMD EPYC), summing to 4.6 min.", "UppASD, classical Heisenberg Monte Carlo temperature scan with the model's ground state (4 spins and 18 couplings per cell, supercells of some thousands of spins): 23 s on 16 vCPUs (AMD EPYC).", "Together these used 98 vCPU-minutes."]}}